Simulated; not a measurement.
{"property": "XPS core-level shifts at a defect", "host": "bulk hexagonal BN", "formula": "BN", "space_group": "P6_3/mmc", "defect": "Be on a site of B next to N on a site of B", "symbol": "Be_B–N_B(+1)", "charge": 1, "series": ["Core-level shifts of Be in bulk hexagonal BN", "Core-level shifts of the host's atoms around a guest on a site of B next to N on a site of B in bulk hexagonal BN"], "method": "Every value is calculated by DFT, and not measured, in the plane-wave PAW program VASP 6.6.1. The cell has 168 sites, on the measured lattice (Wyckoff, Crystal Structures, volume 1, 1963), with one mean-value k-point, a cutoff of 410 eV and the PAW files B_GW, Be_GW and N. The start is the lowest state of this charge in an earlier search of many sites, shapes and spins, in r²SCAN and HSE06. Its relaxation is in the meta-GGA r²SCAN, as a closed shell. That state's bonds, charges and core levels are used to choose at most three atoms, within 5.5 Å of the defect. On that structure, r²SCAN, the screened hybrid HSE06 and the GGA PBEsol give each one's binding energy as the difference of two total energies (ΔSCF), without and with a whole core hole. Its electron leaves the cell, the valence electrons relax, and the atoms and the other core electrons are held. The hole has no spin, and there is no spin–orbit coupling. Such an energy holds a constant of the PAW file, so only its shift is given, from a reference in the same supercell. Our own code aligns each cell with the perfect one by its far atoms' core levels, and takes out the potential of a charged defect's images, as Kumagai and Oba's point charges (Phys. Rev. B 89, 195205) in the crystal's calculated static permittivity. Bader charges are from critic2, with the smooth valence density summed in the whole density's basins, so they can differ from all-electron ones. The warm-ups start from neutral atoms' density, which in a charged cell draws a harmless warning from VASP's mixer (BRMIX).", "definitions": "A positive shift is to a higher binding energy. It's that between two peaks of one sample, with one Fermi level, in the limit of few defects. A defect that moves the Fermi level also moves all the peaks together, which isn't counted. A charged defect's own potential is counted, with no screening by free carriers or by a nearby defect of the other sign. The initial-state part is from the Kohn–Sham core level in the ground state, and the screening part is the rest, which is negative where the electrons screen the hole better than at the reference. The final state is the one that an SCF with a closed shell reached, and there are no satellites, widths or intensities. Few atoms lie beside a dilute defect, so a shift doesn't show that its peak could be seen. A small v is a vacancy.", "lab_check": "This method missed its lab check, whose mark was a mean miss of 25%. On 36 shifts of a host's atom with one or two known bonds changed, r²SCAN's mean miss was 0.63 eV, or 56% of the measured shifts' mean size (59% in HSE06 and 52% in PBEsol). Of the 34 that were measured at 0.3 eV or more, it gave 33 the right sign and 1 almost no shift, but it gave the smaller shift of Si–H in silicon the wrong sign. All are lines of O, C, Si, Ge or As, so no metal's line was checked, and none was measured at a lone defect in a bulk crystal. They are of the same bond at a surface, at an interface or in a film, where its strain, screening and charge differ. Our shift was too large in 13 of the 14 where our defect was charged (mostly O–H), and too small in 15 of the 22 where it was neutral. On 6 shifts between two forms of a guest, mostly in heavily doped or implanted samples, r²SCAN's mean miss was 2.55 eV (89%), with every sign right. Most of that miss is from two shifts in SiO₂ between forms of opposite charge, which it made about 2.5 times too large.", "known_error": "In our tests in r²SCAN, a cell about twice as large moved 35 shifts at 16 charged defects by a mean 0.02 eV (1.5% of their mean size) and at most 0.08, and 12 shifts at 6 neutral ones by a mean 0.04 eV (6%) and at most 0.15, at a deep defect in silicon. A cutoff of 600 eV with harder PAW files for the light elements moved 20 shifts by a mean 0.01 eV (0.7%). Like atoms' core levels in the perfect cells differ by up to 0.04 eV, and mostly by under 0.01, so a shift of under 0.1 eV means little. Searching 61 defects again, with three times the random moves, found a lower state at 7 of their 183 stable charges (4%).", "notes": ["For Be 1s, r²SCAN's initial-state shifts are rough, and so are its screening parts. The whole shifts aren't affected.", "In our test on one pair of gas molecules, the frozen core of this PAW file for B made the B 1s shift 7% larger than all-electron ΔSCF's in PySCF."], "lines": [{"line": "Be 1s", "atom": "Be1", "which": "the defect's own Be", "neighbours_in_r²SCAN": "3 N at 1.52 to 1.62 Å", "Bader_charge_in_r²SCAN_e": 1.66, "against": "the line of Be_B(-1) in the same crystal", "shift_eV": {"r²SCAN": 2.78, "HSE06": 2.86, "PBEsol": 2.69}, "agreement_between_methods": "The three methods agree on the sign. They span 0.17 eV, or 6% of their mean size.", "alignment_and_images_included_in_r²SCAN_eV": 1.36, "reference_sites_in_r²SCAN": [{"neighbours": "3 N at 1.55 Å", "Bader_charge_e": 1.66}]}, {"line": "N 1s", "atom": "N2", "which": "part of the defect itself, on no site of N's own or sharing one", "neighbours_in_r²SCAN": "3 N at 1.30 to 1.37 Å", "Bader_charge_in_r²SCAN_e": 0.07, "against": "the line of N in the perfect crystal", "no_value": {"r²SCAN": "With the core hole, the far atoms feel about half of the usual charge or less, by a rough test of ours. So unless a filled defect level is only polarised, the valence band may have given the defect much of an electron, leaving a hole spread over the cell, whose energy this cell can't give."}}, {"line": "B 1s", "atom": "B9", "which": "of the B at and around the defect, the one with the largest initial-state shift, which is on or near a site of its own, 2.5 Å from the nearest part of the defect", "neighbours_in_r²SCAN": "3 N at 1.42 to 1.51 Å", "Bader_charge_in_r²SCAN_e": 2.22, "against": "the line of B in the perfect crystal", "shift_eV": {"r²SCAN": 1.85, "HSE06": 1.93, "PBEsol": 1.78}, "agreement_between_methods": "The three methods agree on the sign. They span 0.15 eV, or 8% of their mean size.", "parts_in_r²SCAN_eV": {"initial_state": 1.94, "screening": -0.09}, "alignment_and_images_included_in_r²SCAN_eV": 0.65, "reference_sites_in_r²SCAN": [{"neighbours": "3 N at 1.45 Å", "Bader_charge_e": 2.22}]}], "structure_in_r²SCAN": {"shape": "One Be lies on a 3-fold site of B, with 3 N at 1.52 to 1.62 Å. One N lies on a 3-fold site of B, with 3 N at 1.30 to 1.37 Å. Those two atoms are 2.56 Å apart.", "largest_force_eV_per_Å": 0.02, "triplet_above_the_closed_shell_at_this_structure_and_k_point_eV": 1.74, "nearest_and_most_shifted_atoms": {"columns": "atom, x, y and z (Å from the defect's middle), Bader charge (e), and initial-state shift (eV; B 1s, Be 1s and N 1s) from its own site in the perfect crystal, or for one of the defect's own atoms from its reference", "rows": ["N2 -1.280 -0.023 0.000 +0.07 +9.11", "N3 -0.170 -0.697 0.000 -0.97 +3.68", "N4 -2.467 -0.688 0.001 -1.19 +4.39", "N5 -1.259 1.344 0.000 -1.14 +4.36", "N6 1.273 1.540 -0.001 -2.22 -0.27", "N7 2.587 -0.765 0.000 -2.25 -0.77", "B8 0.059 2.177 -0.001 +2.21 +1.26", "B9 -2.487 -2.198 0.001 +2.22 +1.94", "B10 -3.772 0.032 0.001 +2.22 +1.84", "B11 -0.041 -2.197 0.000 +2.21 +1.82", "B12 -2.528 2.147 0.000 +2.22 +1.91", "B13 3.789 -0.012 -0.001 +2.22 +0.05", "B14 2.536 2.205 -0.001 +2.23 +0.27", "B15 2.547 -2.162 0.000 +2.22 +0.23", "N16 3.776 1.453 -0.001 -2.21 +0.30"]}, "references": {"Be_B(-1)": "One Be lies on a 3-fold site of B, with 3 N at 1.55 Å."}, "primitive_cell_Å": ["2.5040 0.0000 0.0000", "-1.2520 2.1685 0.0000", "0.0000 0.0000 6.6610"], "supercell_matrix": [[-2, 3, -1], [-2, 3, 1], [5, 3, -1]], "nearest_image_Å": 12.8}, "run_times": ["r²SCAN relaxation in VASP, with core levels and a triplet's single point, 2 runs (168 atoms): 323 to 1,274 s each on 16 vCPUs (AMD EPYC, Intel Xeon).", "r²SCAN relaxation of the perfect cell in VASP, with core levels (168 atoms): 107 s on 16 vCPUs (AMD EPYC).", "r²SCAN single point in VASP, and its Bader charges in critic2, 3 runs (168 atoms): 111 to 213 s each on 16 vCPUs (AMD EPYC, Intel Xeon).", "r²SCAN single points without a core hole and with each, in VASP, from a semilocal warm-up, 4 runs (168 atoms): 161 to 599 s each on 16 vCPUs (AMD EPYC, Intel Xeon).", "HSE06 single point without a core hole, in VASP, from a semilocal warm-up, 3 runs (168 atoms): 297 to 569 s each on 16 vCPUs (AMD EPYC, Intel Xeon).", "HSE06 single point with a core hole, in VASP, from a semilocal warm-up, 5 runs (168 atoms): 361 to 757 s each on 16 vCPUs (AMD EPYC).", "PBEsol single points without a core hole and with each, in VASP, from a semilocal warm-up, 4 runs (168 atoms): 121 to 199 s each on 16 vCPUs (AMD EPYC, Intel Xeon).", "PBEsol single point without a core hole, in VASP, from a semilocal warm-up (168 atoms): 57 s on 16 vCPUs (AMD EPYC)."]}